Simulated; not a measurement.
{"material": "amorphous SiO₂/largely crystalline HfO₂ with an oxide layer of 75% B and 25% La", "family": "dipole layers between amorphous silica and largely crystalline hafnia", "design": {"dopant": "B", "codopant": "La", "share": 25}, "added_cations_1e14_per_cm2": {"B": 5.44, "La": 1.81}, "method": "Learned potentials made this structure. NEP89 quenched the two films, and PET-MAD relaxed them, and then, with every mass set to 25 u, melted the middle of the stack at 5000 K, held it at 3200 K for 4.5 ps, cooled it to 1400 K in 9 ps and then to 100 K, and relaxed it. r²SCAN at 500 eV (PAW, Γ point, dipole correction) then relaxed it for up to 12 steps, towards 0.12 eV/Å. Atoms tagged 0 stayed where the potentials put them, and those tagged 2 moved as one body. The undoped stacks' and crystalline oxides' values were calculated beforehand in the DFT code, with the same PAW files. A threshold shift is the vacuum step of a blank, which is the same stack with a layer of HfO₂, less this stack's.", "check_against_measurements": "This method missed its check: for six elements, differences between mean shifts were 0.32 V off, where 0.25 was allowed and predicting no change gives 0.44. That supports a large change's direction, and not its size. The other quantities are unchecked.", "limits": "There is no silicon channel, gate metal or fixed charge, and the layer was put at the interface by hand. The potentials have no explicit long-range electrostatics. PET-MAD's energies favour large dipoles more than r²SCAN's do, so it probably exaggerates differences between layers. The slab's free faces can set its gap. The melt's height is fixed by an assumed volume for each oxide, which the added thickness mostly repeats.", "note": "This is one small glass. Its step scatters from glass to glass by 0.6 to 1.2 V, depending on the layer, so only the mean of many is a prediction. A state's shares are as the DFT code divides it among the atoms, and another division would give other shares.", "zero_of_the_shifts": "The blank only adds HfO₂ to HfO₂, which should shift nothing, yet its vacuum step lies 0.26 ± 0.05 V from that of the stack with no layer, for an unknown cause. So the zero of these shifts is unsure by about that much, and those from the blank were mostly more negative than the measured ones.", "threshold_shift_of_all_cells_V": {"mean": -0.348, "standard_error": 0.078, "cells": 126, "mean_from_the_stack_with_no_layer": -0.085}, "r2SCAN": {"vacuum_step_hafnia_less_silica_eV": -0.907, "slab_gap_eV": 4.307, "highest_filled_state_shares": {"O": 0.94, "Si": 0.0, "Hf": 0.05, "B": 0.01, "La": 0.0}, "lowest_empty_state_shares": {"O": 0.39, "Si": 0.0, "Hf": 0.6, "B": 0.0, "La": 0.0}, "threshold_shift_V": -0.652, "largest_force_left_eV_per_angstrom": 0.286, "dopants": {"B": {"effective_coordination_number": 2.8, "oxygen_bond_angstrom": 1.351, "share_of_its_oxygens_on_Si": 0.24, "share_of_its_oxygens_on_Hf": 0.59}, "La": {"effective_coordination_number": 4.61, "oxygen_bond_angstrom": 2.353, "share_of_its_oxygens_on_Si": 0.0, "share_of_its_oxygens_on_Hf": 0.62}}, "Si_O_Si_bridges": 45, "oxygens_on_one_Si": 6, "O_O_bonds": 0}, "structure_from_the_learned_potentials": {"cell_angstrom": [10.5, 10.5, 29.0], "elements": "O O Si O O O O Si Si O O Si O O O Si O O Si Si Si O O Si O O O Si O O Si Si O O O O O Si Si O O O Si Si O O Si O O Si O O O O O O O O O Si O Si Si O O O O Si Si O O Si O Hf O Hf O Hf Hf O O Hf Hf O O O O Hf O O O O O O O Hf O Hf O Hf O Hf O O Hf O O Hf O O O Hf O Hf O O O O O Hf O O O Hf O O O O Hf Hf O Hf Hf Hf O O O Hf O O O O O Hf O B La B O O O O O B O O O B O B La B O O", "tags": "01110100010100111001001000001100110001001010111011101010000110101111011111221112112122221122211211111212211122222222111112111212122112122221122211111111111111111111", "positions_angstrom": [[2.293, 9.936, 7.203], [7.338, 10.479, 10.364], [7.682, 8.94, 10.765], [2.564, 5.067, 10.994], [10.026, 10.475, 7.409], [8.529, 6.708, 12.272], [7.614, 9.796, 6.1], [3.198, 8.731, 6.609], [0.568, 2.601, 8.676], [3.975, 1.342, 12.828], [9.346, 1.275, 5.312], [3.534, 10.466, 13.651], [1.461, 1.271, 8.684], [9.196, 4.045, 5.443], [6.266, 2.304, 12.312], [6.45, 6.295, 9.788], [9.632, 3.75, 16.05], [6.15, 9.936, 8.255], [1.002, 10.329, 8.103], [7.831, 2.579, 12.74], [3.392, 6.002, 7.485], [3.493, 7.612, 7.762], [8.016, 4.162, 12.479], [0.441, 7.893, 5.809], [5.853, 1.203, 6.294], [0.282, 7.858, 7.45], [1.754, 5.787, 7.552], [6.083, 5.442, 6.751], [6.585, 7.839, 10.266], [4.92, 0.648, 10.53], [0.398, 6.431, 8.261], [9.341, 2.633, 6.232], [5.134, 5.665, 10.528], [4.266, 3.177, 10.781], [2.081, 8.043, 5.537], [0.166, 2.857, 7.135], [4.703, 9.292, 6.127], [3.929, 4.65, 10.139], [6.062, 10.117, 6.639], [10.09, 9.16, 5.228], [0.943, 2.933, 11.728], [6.029, 2.026, 8.754], [1.114, 4.328, 10.896], [9.2, 10.286, 6.003], [0.985, 9.377, 9.414], [1.171, 3.949, 9.306], [0.806, 9.949, 12.633], [9.614, 5.577, 7.665], [0.578, 0.459, 11.382], [4.837, 1.878, 11.572], [9.854, 2.231, 9.703], [6.267, 6.156, 8.194], [10.301, 8.094, 16.73], [4.55, 5.86, 6.284], [2.4, 9.7, 12.816], [10.116, 6.56, 5.297], [7.469, 5.895, 5.978], [5.995, 3.833, 6.755], [8.076, 2.392, 7.212], [6.123, 0.529, 9.446], [6.326, 9.033, 15.911], [9.087, 5.544, 6.088], [10.328, 1.837, 11.205], [3.85, 4.76, 8.455], [0.339, 8.526, 11.929], [10.224, 5.043, 11.3], [7.768, 5.421, 10.193], [0.122, 8.38, 10.322], [6.465, 2.39, 7.237], [8.923, 1.736, 11.965], [0.508, 6.862, 9.797], [8.657, 5.314, 11.544], [8.544, 10.335, 15.603], [9.728, 1.4, 15.279], [4.6, 0.574, 21.763], [8.092, 1.835, 23.342], [0.884, 9.558, 18.195], [9.852, 3.29, 18.347], [6.11, 3.394, 18.577], [6.338, 2.986, 23.771], [8.849, 1.671, 17.269], [8.472, 8.382, 16.171], [9.838, 4.421, 22.239], [9.754, 4.842, 20.063], [4.599, 5.823, 21.757], [9.845, 0.545, 23.716], [1.088, 0.579, 21.758], [4.594, 7.083, 23.339], [1.167, 2.097, 18.444], [4.277, 2.437, 18.909], [9.847, 8.236, 23.769], [8.095, 8.551, 21.956], [4.597, 8.55, 21.95], [8.469, 7.713, 14.362], [7.86, 9.74, 18.012], [4.593, 1.836, 23.342], [7.814, 8.921, 12.392], [4.36, 6.162, 19.708], [7.988, 4.322, 18.26], [6.181, 8.504, 18.3], [3.344, 2.776, 15.388], [1.089, 1.836, 23.341], [7.469, 4.866, 15.357], [1.089, 3.303, 21.949], [1.091, 7.086, 23.336], [2.89, 10.35, 20.036], [5.878, 0.661, 15.013], [8.251, 0.45, 19.674], [6.348, 0.545, 23.713], [4.592, 3.297, 21.947], [2.841, 5.794, 23.701], [9.845, 9.673, 22.242], [8.088, 5.829, 21.758], [2.84, 4.416, 22.236], [8.089, 3.302, 21.951], [1.083, 5.826, 21.756], [2.872, 4.695, 20.083], [0.842, 4.761, 18.064], [6.206, 7.16, 19.819], [6.957, 0.679, 16.714], [2.755, 7.212, 19.563], [2.842, 8.233, 23.767], [4.741, 4.952, 18.002], [4.704, 0.642, 19.615], [10.449, 7.44, 18.992], [6.342, 5.794, 23.715], [0.065, 0.109, 13.899], [6.342, 8.235, 23.772], [1.142, 5.984, 19.652], [6.348, 9.669, 22.245], [8.1, 0.578, 21.76], [0.982, 0.454, 19.571], [7.949, 5.925, 19.506], [6.34, 4.42, 22.241], [9.612, 1.913, 19.807], [9.84, 2.987, 23.769], [2.842, 0.544, 23.709], [8.094, 7.083, 23.343], [2.841, 2.985, 23.767], [4.746, 7.195, 17.557], [9.834, 9.845, 20.206], [1.094, 8.553, 21.945], [9.838, 5.795, 23.711], [2.845, 9.669, 22.242], [7.711, 7.171, 17.764], [5.635, 9.81, 14.97], [2.683, 3.53, 17.55], [2.419, 1.762, 15.295], [4.608, 5.488, 15.72], [9.053, 8.569, 10.005], [5.264, 10.364, 17.848], [1.136, 2.013, 15.666], [6.314, 9.783, 20.122], [0.241, 8.377, 17.997], [6.346, 4.689, 20.143], [6.68, 1.732, 19.445], [8.101, 2.281, 14.302], [8.276, 7.795, 13.048], [6.222, 2.609, 16.74], [8.534, 4.312, 15.704], [5.489, 3.495, 14.796], [4.742, 5.962, 16.942], [4.699, 9.391, 14.053], [2.833, 0.496, 14.998]]}, "structure_after_r2SCAN": {"cell_angstrom": [10.5, 10.5, 29.0], "elements": "O O Si O O O O Si Si O O Si O O O Si O O Si Si Si O O Si O O O Si O O Si Si O O O O O Si Si O O O Si Si O O Si O O Si O O O O O O O O O Si O Si Si O O O O Si Si O O Si O Hf O Hf O Hf Hf O O Hf Hf O O O O Hf O O O O O O O Hf O Hf O Hf O Hf O O Hf O O Hf O O O Hf O Hf O O O O O Hf O O O Hf O O O O Hf Hf O Hf Hf Hf O O O Hf O O O O O Hf O B La B O O O O O B O O O B O B La B O O", "tags": "01110100010100111001001000001100110001001010111011101010000110101111011111221112112122221122211211111212211122222222111112111212122112122221122211111111111111111111", "positions_angstrom": [[2.293, 9.936, 7.203], [7.35, 10.495, 10.346], [7.658, 8.953, 10.755], [2.537, 5.051, 11.011], [10.026, 10.475, 7.409], [8.656, 6.785, 12.495], [7.614, 9.796, 6.1], [3.198, 8.731, 6.609], [0.568, 2.601, 8.676], [3.816, 1.517, 12.816], [9.346, 1.275, 5.312], [3.235, 10.746, 13.705], [1.461, 1.271, 8.684], [9.196, 4.045, 5.443], [6.127, 2.447, 12.372], [6.433, 6.338, 9.795], [9.142, 4.462, 16.369], [6.15, 9.936, 8.255], [1.002, 10.329, 8.103], [7.679, 2.766, 12.783], [3.392, 6.002, 7.485], [3.493, 7.612, 7.762], [7.889, 4.339, 12.544], [0.441, 7.893, 5.809], [5.853, 1.203, 6.294], [0.282, 7.858, 7.45], [1.754, 5.787, 7.552], [6.083, 5.442, 6.751], [6.523, 7.894, 10.24], [4.934, 0.672, 10.578], [0.398, 6.431, 8.261], [9.341, 2.633, 6.232], [5.119, 5.674, 10.523], [4.227, 3.183, 10.71], [2.081, 8.043, 5.537], [0.166, 2.857, 7.135], [4.703, 9.292, 6.127], [3.902, 4.666, 10.132], [6.062, 10.117, 6.639], [10.09, 9.16, 5.228], [0.868, 2.89, 11.681], [6.029, 2.026, 8.754], [1.07, 4.324, 10.915], [9.2, 10.286, 6.003], [0.971, 9.387, 9.423], [1.128, 3.966, 9.316], [0.562, 9.968, 12.664], [9.614, 5.577, 7.665], [0.193, 0.427, 11.407], [4.774, 1.934, 11.582], [9.805, 2.237, 9.636], [6.267, 6.156, 8.194], [9.654, 8.334, 16.939], [4.55, 5.86, 6.284], [2.169, 9.947, 12.83], [10.116, 6.56, 5.297], [7.469, 5.895, 5.978], [5.995, 3.833, 6.755], [8.076, 2.392, 7.212], [6.115, 0.54, 9.459], [5.786, 9.235, 16.166], [9.087, 5.544, 6.088], [10.146, 1.89, 11.18], [3.85, 4.76, 8.455], [0.319, 8.507, 11.934], [10.205, 5.063, 11.373], [7.797, 5.595, 10.28], [0.106, 8.382, 10.331], [6.465, 2.39, 7.237], [8.726, 1.98, 11.893], [0.503, 6.864, 9.795], [8.657, 5.442, 11.655], [8.032, 10.449, 15.814], [9.353, 1.303, 15.302], [3.9, 0.945, 22.016], [7.392, 2.207, 23.595], [0.142, 9.926, 18.353], [9.225, 3.609, 18.43], [5.484, 3.697, 18.708], [5.638, 3.358, 24.024], [8.392, 2.075, 17.116], [7.837, 8.501, 16.297], [9.138, 4.793, 22.493], [9.077, 5.2, 20.306], [3.899, 6.195, 22.01], [9.145, 0.916, 23.969], [0.388, 0.95, 22.012], [3.894, 7.454, 23.592], [0.52, 2.387, 18.601], [3.698, 2.722, 19.156], [9.147, 8.608, 24.022], [7.395, 8.923, 22.209], [3.896, 8.922, 22.204], [7.927, 7.813, 14.479], [7.238, 10.046, 18.261], [3.892, 2.207, 23.595], [7.722, 8.93, 12.38], [3.711, 6.45, 19.932], [7.344, 4.613, 18.476], [5.522, 8.8, 18.44], [2.754, 3.175, 15.479], [0.389, 2.208, 23.594], [6.968, 5.042, 15.245], [0.389, 3.674, 22.202], [0.391, 7.458, 23.589], [2.171, 10.68, 20.258], [5.473, 0.925, 15.291], [7.535, 0.652, 19.987], [5.648, 0.917, 23.967], [3.892, 3.669, 22.2], [2.141, 6.165, 23.954], [9.144, 10.045, 22.496], [7.387, 6.2, 22.012], [2.14, 4.788, 22.49], [7.389, 3.673, 22.204], [0.383, 6.198, 22.009], [2.208, 5.016, 20.344], [0.264, 5.03, 18.336], [5.54, 7.492, 20.02], [6.564, 1.092, 16.993], [2.124, 7.51, 19.758], [2.142, 8.605, 24.02], [4.07, 5.223, 18.202], [3.983, 0.881, 19.789], [9.853, 7.774, 19.214], [5.642, 6.165, 23.968], [-0.269, 0.01, 13.938], [5.642, 8.607, 24.026], [0.49, 6.292, 19.897], [5.647, 10.04, 22.498], [7.4, 0.95, 22.013], [0.257, 0.779, 19.768], [7.274, 6.212, 19.729], [5.64, 4.792, 22.494], [8.883, 2.138, 19.832], [9.139, 3.359, 24.022], [2.142, 0.916, 23.962], [7.393, 7.455, 23.596], [2.141, 3.357, 24.02], [4.142, 7.451, 17.718], [9.168, 10.132, 20.462], [0.394, 8.925, 22.198], [9.138, 6.166, 23.964], [2.145, 10.041, 22.495], [7.082, 7.42, 17.971], [5.199, 10.085, 15.227], [2.066, 3.776, 17.729], [1.933, 2.088, 15.338], [4.146, 5.736, 15.908], [9.029, 8.538, 10.018], [4.501, 10.551, 18.066], [0.632, 2.182, 15.747], [5.624, 10.169, 20.38], [-0.423, 8.69, 18.194], [5.662, 4.962, 20.353], [6.187, 1.91, 19.13], [8.0, 2.393, 14.308], [8.093, 7.845, 13.152], [5.619, 3.003, 16.836], [8.052, 4.742, 15.805], [4.946, 3.811, 14.861], [4.162, 6.216, 17.13], [4.332, 9.671, 14.242], [2.445, 0.887, 14.941]]}, "run_times": ["melt and quench of 2 cells with the learned potential PET-MAD, 64 runs (164 atoms): 2,804 to 8,060 s each on 4 vCPUs (AMD EPYC, Intel Xeon).", "r²SCAN relaxation, 128 runs (164 atoms): 140 to 1,223 s each on 16 vCPUs (AMD EPYC, Intel Xeon).", "HSE06 single point, 4 runs (164 atoms): 433 to 554 s each on 16 vCPUs (AMD EPYC)."]}